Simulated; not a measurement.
{"formula": "Cs3CaGe2Br9", "space_group": "P-3m1", "property": "band gap", "method": {"name": "HSE06, without phonons or spin–orbit coupling, but for the values that name the coupling", "program": "dft", "known_error": "In our tests on 31 oxides and halides of Zn, Cd, Ga, In, Ge, Sn or Sb, HSE06's gap was nearly always narrower than the measured one, by 0.55 eV on average."}, "values": {"band_gap_eV": 2.8, "gap_type": "direct", "valence_top_at": "Γ", "conduction_bottom_at": "Γ", "least_direct_gap_eV": 2.8, "band_gap_with_spin_orbit_eV": 2.76}, "structure": {"cell": {"a": 7.865, "c": 9.633}, "sites": [["Cs", "1a", 0, 0, 0], ["Cs", "2d", "1/3", "2/3", 0.3324], ["Ca", "1b", 0, 0, 0.5], ["Ge", "2d", "1/3", "2/3", 0.8392], ["Br", "3e", 0.5, 0, 0], ["Br", "6i", 0.1694, 0.8306, 0.6703]], "relaxed_in": "r²SCAN+rVV10", "starting_structure": "a calculated one from the Alexandria database"}, "ground_state": {"method": "r²SCAN+rVV10", "program": "dft", "energy_above_hull_meV_per_atom": 23, "band_gap_eV": 2.38, "magnetic_order": "none"}, "notes_on_the_results": {"notes": ["The gap with spin–orbit coupling is HSE06's, less the 0.04 eV that the coupling takes from the gap in r²SCAN on this structure."]}, "run_times": {"this_property": ["HSE06 single point with band energies (15 atoms, 18 k-points, bands at 1 k-point): 19 s on 16 vCPUs (Intel Xeon).", "r²SCAN single point, 2 runs (15 atoms): 13 s (18 k-points) and 24 s (100 k-points) on 4 vCPUs (Intel Xeon).", "r²SCAN single point with band energies (15 atoms, 18 k-points, bands at 44 k-points): 19 s on 16 vCPUs (Intel Xeon).", "r²SCAN single point with band energies (15 atoms, 18 k-points, bands at 3 k-points): 16 s on 4 vCPUs (Intel Xeon).", "r²SCAN+SOC single point with band energies (15 atoms, 18 k-points, with a search for the band edges over many further k-points): 25 s on 16 vCPUs (Intel Xeon).", "Together these used 20 vCPU-minutes.", "Of these, the runs added for a study of the band edges with spin–orbit coupling (methods run: r²SCAN, r²SCAN+SOC) used 15 vCPU-minutes.", "A calculation may also rest on runs that weren't added for it."]}}